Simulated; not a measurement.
{"formula": "Sr2ZnAl", "space_group": "R3m", "property": "one free layer's structure and bands, and the energy to peel it off the crystal", "method": {"name": "r²SCAN+rVV10", "program": "dft", "known_error": "Layers with moments or a Hubbard U are all but untested against measurement, and in our tests of r²SCAN+rVV10 on others its exfoliation energies lay within the wide scatter of measurements for three crystals and 35% under the one measurement for a fourth, and of gapless layers only graphene has been compared, whose work function it put 0.3 eV too low."}, "notes": ["The layer's values leave out spin–orbit coupling.", "The free layer keeps the order of spins that it has within the crystal, and no other was tried.", "r²SCAN can give a metal moments that the real one lacks, so the layer's may be false, and so may the bands that it has with them.", "The layer was relaxed with about 14 Å of vacuum between its images, keeping its symmetry, and wasn't tested for distortions or unstable vibrations. Its cell is converged to about 0.3% by its stress, with any steps made between relaxations in fixed cells.", "The space group and the ground state are the bulk crystal's, as are the sizes of the errors in the later notes, though their warnings about the method hold for the layer too."], "caution": "Some of these results are doubtful; see the notes after them.", "structure": {"free_layer": {"layer_group_in_its_standard_setting": "p-6m2", "cell": {"a": 4.546, "b": 4.546, "gamma": 120.0}, "columns": ["element", "x", "y", "height_Å"], "atoms": [["Sr", 0.0, 0.0, -2.034], ["Sr", 0.0, 0.0, 2.034], ["Zn", 0.3333, 0.6667, 0.0], ["Al", 0.6667, 0.3333, 0.0]], "relaxed_in": "r²SCAN+rVV10"}, "bulk_crystal": {"cell": {"a": 4.49, "c": 24.187}, "sites": [["Sr", "3a", 0, 0, 0], ["Sr", "3a", 0, 0, 0.1783], ["Zn", "3a", 0, 0, 0.4219], ["Al", "3a", 0, 0, 0.7566]], "relaxed_in": "r²SCAN+rVV10", "starting_structure": "a calculated one from the Alexandria database"}}, "values": {"exfoliation_energy_meV_per_Å2": 38.4, "exfoliation_energy_meV_per_atom": 167, "layer_band_gap_eV": 0.0, "layer_states_at_fermi_level_per_eV_per_atom": 0.64, "layer_work_function_eV": 2.61, "layer_magnetic_order": "ferromagnetic", "layer_net_moment_μB_per_formula_unit": 0.4, "layer_thickness_between_outermost_nuclei_Å": 4.07, "layer_strain_when_freed_percent": 1.3, "layer_spacing_in_the_crystal_Å": 8.06, "shortest_contact_between_layers_Å": 4.56}, "ground_state": {"method": "r²SCAN+rVV10", "program": "dft", "energy_above_hull_meV_per_atom": 18, "magnetic_order": "ferromagnetic", "kind_of_order_is_decided_in_this_method": false}, "notes_on_the_results": {"notes": ["Those differ slightly, which adds to the error of any difference between the runs, and can by itself fail a check.", "The shortest contact between the crystal's layers is Sr–Sr, which may be partly a chemical bond, unlike those in the van der Waals crystals of our tests.", "The remaining notes are on the crystal's structure and ground state.", "The magnetic order is undecided, since no order with opposed spins was tried. DFT often gives a metal weak moments that the real one lacks, so this one's may not be real."]}, "run_times": {"this_property": ["r²SCAN+rVV10 single point, 2 runs (4 atoms, 1,521 k-points, spin-polarised): 2.1 to 2.6 min each on 16 vCPUs (AMD EPYC).", "r²SCAN+rVV10 single point, 2 runs (4 atoms, spin-polarised, cell with vacuum): 57 s (144 k-points) and 2.7 min (169 k-points) on 4 vCPUs (AMD EPYC).", "r²SCAN+rVV10 relaxation in a fixed cell, 3 runs (4 atoms, 169 k-points, spin-polarised, cell with vacuum): from 42 s (3 steps) to 2.2 min (5 steps) on 16 vCPUs (AMD EPYC), summing to 3.7 min.", "r²SCAN+rVV10 single point with band energies (4 atoms, 144 k-points, bands at 90 k-points, spin-polarised, cell with vacuum): 40 s on 16 vCPUs (AMD EPYC).", "Together these used 2.7 vCPU-hours."]}}